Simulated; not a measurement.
{"formula": "Ca2CuAuP2", "space_group": "P-6m2", "property": "band gap", "method": {"name": "HSE06, without phonons or spin–orbit coupling, but for the values that name the coupling", "program": "dft", "known_error": "In our tests on 80 compounds of Cu or Ag, HSE06 missed the measured gap by 0.35 eV on average, and was usually too narrow."}, "notes": ["HSE06's band edges were sought on its k-mesh, at points where the ground state's bands lie at or near their edges, and where its own levels pointed to a narrower gap. So a place that symmetry doesn't fix is usually taken from those bands, and is only rough.", "The change that spin–orbit coupling makes to the gap is from HSE06 made self-consistent with it.", "Coordinates of k are in the reciprocal axes of the conventional cell."], "caution": "Some of these results are doubtful; see the notes after them.", "structure": {"cell": {"a": 4.152, "c": 7.914}, "sites": [["Ca", "2g", 0, 0, 0.2454], ["Cu", "1c", "1/3", "2/3", 0], ["Au", "1f", "2/3", "1/3", 0.5], ["P", "1d", "1/3", "2/3", 0.5], ["P", "1e", "2/3", "1/3", 0]], "relaxed_in": "r²SCAN", "starting_structure": "a calculated one from the Open Quantum Materials Database"}, "values": {"band_gap_eV": 0.06, "gap_type": "indirect", "valence_top_at": "Γ", "conduction_bottom_at": "near k = (0.5, 0, 0.32)", "least_direct_gap_eV": 0.35, "least_direct_gap_at": "Γ", "band_gap_with_spin_orbit_eV": 0.0}, "ground_state": {"method": "r²SCAN", "program": "dft", "energy_above_hull_meV_per_atom": 28, "band_gap_eV": 0.0, "band_gap_with_spin_orbit_eV": 0.0, "magnetic_order": "none"}, "notes_on_the_results": {"notes": ["With the coupling, any gap is under 0.05 eV."]}, "run_times": {"this_property": ["HSE06 single point with band energies, 2 runs (6 atoms, 196 k-points): 32 s (bands at 3 k-points) and 50 s (bands at 7 k-points) on 16 vCPUs (AMD EPYC).", "HSE06+SOC single point with band energies (6 atoms, 196 k-points, bands at 2 k-points): 3.0 min on 16 vCPUs (AMD EPYC).", "Together these used 70 vCPU-minutes."]}}